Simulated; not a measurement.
{"formula": "CoIr2", "space_group": "I4/mmm", "property": "magnetocrystalline anisotropy and orbital moments", "method": {"name": "r²SCAN with spin–orbit coupling, in the projected form, by second variation, summed by tetrahedra", "program": "dft", "known_error": "On 20 ferromagnetic metals in our tests, given their measured structures and orders, it had the measured easy direction for 16 and the anisotropy constant within a factor of two for 10, but another order can reverse its sign. r²SCAN has no unique form for spins that can tilt. On 60 random magnets with small cells, in the DFT code but with smearing, older PAW data and coarser k-meshes, the spin–orbit part in its multicollinear form, which we trust less, differed from the projected form's by a median of 21%, and had the other sign for 6. In the projected form, second variation came within 10% of self-consistent runs for 56 of the 58 of those that had both."}, "notes": ["With so heavy an element, second variation can be a third off a self-consistent result.", "The anisotropy is for 0 K, and includes the dipolar energy. We haven't tested the orbital moments against measurements.", "The remaining notes are on the crystal's structure and ground state.", "r²SCAN puts the magnetic metals Cr, Fe and Co too low in energy beside many of their compounds, so one that has been made can seem unstable, most of all where that element is among its competing phases.", "r²SCAN can give a metal moments that are too large, or that the real one lacks, and can choose the wrong order."], "structure": {"cell": {"a": 2.692, "c": 10.93}, "sites": [["Co", "2a", 0, 0, 0], ["Ir", "4e", 0, 0, 0.3377]], "relaxed_in": "r²SCAN", "starting_structure": "a calculated one from the Alexandria database"}, "values": {"anisotropy_constant_MJ_per_m3": 13.4, "anisotropy_energy_meV_per_magnetic_atom": 3.3, "easy_axis": "c", "direction_is_clear_of_the_k_point_error": true, "orbital_moments_μB": {"spins along c": {"Co": 0.082, "Ir": 0.045}, "spins along a": {"Co": 0.101, "Ir": 0.042}}}, "ground_state": {"method": "r²SCAN", "program": "dft", "energy_above_hull_meV_per_atom": 49, "magnetic_order": "antiferromagnetic"}, "notes_on_the_results": {"notes": ["In the calculated order, spins are parallel out to 5.38 Å, and opposed in all of the Co–Co pairs at 5.79 Å and in none at 6.02 Å. The real crystal's pattern can be another.", "Spin–orbit coupling is added to the collinear state by second variation. In r²SCAN the spin moments within atomic spheres are Co ±1.97, Ir ±0.35 μB. The magnetic atoms are taken to be those of Co.", "The easy axis is c. Spins at right angles to it, along a, cost 3.32 meV per magnetic atom more, so K = 13.42 MJ/m³, to within about 0.37 from the k-points and how they are summed.", "In meV per magnetic atom, the energy along a less that along c is made of +3.25 from spin–orbit coupling in second variation with smearing, +0.15 from removing the smearing and −0.08 from the dipolar fields between the atoms (without a sample's shape). Half the change in each element's spin–orbit energy is Co −0.90, Ir +3.89. That splits what two elements cause together equally between them, and would add up to the first part if second order were exact.", "Orbital moments are means over a site's atoms, projected on orthogonalised (Löwdin) atomic orbitals, in second variation, and positive where parallel to the atom's spin.", "The dipolar part is summed over the spin density of the run without spin–orbit coupling. It leaves out each atom's field on itself, taking an atom to be all the points that lie nearest to it.", "In its projected form, r²SCAN sees the spin density only along the direction that is being tested, so a tilt of the spins away from that direction has no exchange field.", "The finest k-mesh has 5,184 points. The directions' energies are summed on it by tetrahedra, which have no smearing but converge more slowly with the k-mesh. The density, the spin and orbital moments and the elements' shares have a Gaussian smearing of 0.1 eV. The PAW data and the cutoff, of 627 eV, are the defaults of the DFT code."]}, "run_times": {"this_property": ["r²SCAN single point (6 atoms, 648 k-points, spin-polarised): 15 s on 4 vCPUs (Intel Xeon).", "NumPy and SciPy, dipolar sum over the spin density: 2 s on 4 vCPUs (Intel Xeon).", "r²SCAN single point with force-theorem magnetic anisotropy, continued from the converged state (6 atoms, 648 k-points, 5,184-point k-mesh for the non-self-consistent bands, spin-polarised): 2.2 min on 4 vCPUs (Intel Xeon).", "Together these used 10 vCPU-minutes."]}}